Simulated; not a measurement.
{"formula": "CoInSn", "space_group": "F-43m", "property": "optical response and colour of a metal", "method": {"name": "r²SCAN", "program": "dft", "known_error": "In our tests on 21 metals, its reflectance near 633 nm missed the measured one by 4 percentage points in the median, but by 19 to 28 in copper, TiN and AuAl₂, and in an earlier test by 38 in VN."}, "notes": ["The spectrum is that of independent particles, without local fields or spin–orbit coupling. The free electrons' damping isn't calculated, but taken as 0.1 eV. The transitions between bands are smeared by 0.1 eV, and their lifetimes, which would smooth peaks and dips, are left out.", "A reflectance is a flat surface's at normal incidence, and the colour is that of its mirror reflection in daylight. They and ε are means over polarisations. The film is free-standing and has that mean ε, and the sunlight is AM1.5G. The sphere is far smaller than the wavelength, and a value for a range is a mean over photon energy. The dip is the lowest clear local minimum from 390 to 750 nm, and its place is only rough.", "These are the figures of the magnetic order that is given, and can change much with that order. The plasma energy and colour can be far off if the moments are false. Its magnetic order, with its orbitals, has less symmetry than the structure, and so adds to any difference between polarisations. Domains, or warmth, would average that part out.", "The lowest plasmon is taken as the first energy at which ε₁ rises through zero with an ε₂ under 2, or under 5 if that zero is sharp. The strongest peak of energy loss can lie far higher. Over 8 eV ε₁ often grazes zero, so the plasmon can be many eV wide, and another zero could have counted. Its energy hasn't been tested against measurement.", "The remaining notes are on the crystal's structure and ground state.", "r²SCAN puts the magnetic metals Cr, Fe and Co too low in energy beside many of their compounds, so one that has been made can seem unstable, most of all where that element is among its competing phases. r²SCAN puts grey tin, the reference for Sn, about 0.1 eV per atom too far below white tin, the metal (against the real difference in Mehl et al., arXiv:2010.07168). So a metal's formation energy can be about 0.1 eV too high for each Sn atom, as our fit to measured intermetallics also finds, with a wide scatter. That changes its energy above the hull only where elemental Sn is a competing phase."], "caution": "The crystal's structure or ground state is in some doubt; see the notes after the results.", "structure": {"cell": {"a": 6.155}, "sites": [["Co", "4a", 0, 0, 0], ["In", "4c", 0.25, 0.25, 0.25], ["Sn", "4d", 0.75, 0.75, 0.75]], "relaxed_in": "r²SCAN", "starting_structure": "a calculated one from the Open Quantum Materials Database"}, "values": {"unscreened_plasma_energy_of_free_electrons_eV": 3.85, "lowest_plasmon_eV": 13.71, "interband_onset_eV": null, "reflectance_percent": {"450 nm": 59, "550 nm": 52, "633 nm": 54, "650 nm": 55}, "permittivity_at_633_nm": {"ε1": -1.6, "ε2": 18}, "dip_in_reflectance": {"wavelength_nm": 560, "reflectance_percent": 51}, "interband_ε2": {"0.5 eV": 98, "0.75 eV": 36, "1 eV": 28, "1.25 eV": 30, "1.5 eV": 25, "2 eV": 18, "3 eV": 12, "5 eV": 11}, "plasmonic_quality_−ε1/ε2_at_633_nm": 0.08, "colour_CIELAB": {"L*": 78, "a*": 3, "b*": -5, "C*": 6}, "sunlight_absorbed_by_an_opaque_piece_percent": 39, "daylight_through_a_10_nm_film_percent": 24, "width_of_hyperbolic_range_eV": null, "absorption_of_a_small_sphere_in_water_um2_per_um3": {"400 to 700 nm": 16, "700 to 1350 nm": 5.5}, "mean_interband_ε2_from_800_to_2500_nm": 37}, "ground_state": {"method": "r²SCAN", "program": "dft", "energy_above_hull_meV_per_atom": 82, "magnetic_order": "antiferromagnetic"}, "notes_on_the_results": {"notes": ["The free electrons' plasma energy is 3.85 eV (3.9 at 4° from b, 3.9 at 4° from a and 3.6 along c). The mean ε₁ first rises through zero at 2.15 eV, but with an ε₂ of 18 that is too damped to count as a plasmon. The lowest zero that is sharp, or has little loss, is the plasmon at 13.71 eV.", "Up to 8 eV, the mean ε₂ of the transitions between bands has a local peak of 15 at 4.1 eV. It is already over 1 at 0.3 eV, the lowest energy that is looked at, so no onset is given. A clear window, in which it stays under 1 just above the plasmon, is looked for only where the plasmon lies under 5 eV.", "At 633 nm, depending on the polarisation, the reflectance runs from 53 to 57%, a contrast of 4 points.", "Between 0.5 and 5 eV, a small sphere of it in water absorbs with its most prominent peak at 3.39 eV, where its cross-section for each volume is 37 μm² per μm³ and ε is −1.2 + 8.9i for the polarisation that absorbs most. By 5 eV that cross-section has risen further, to 50. The sphere's plasmon needs ε₁ near −3.5 and a small ε₂.", "From 3.92 eV to 4.08 eV, ε₁ is negative for one polarisation and positive for another, and that is the widest of several such stretches. But to count as hyperbolic it has to be larger in size than ε₂ in both, and no such range is 0.05 eV wide. Within that stretch it comes nearest at 3.99 eV, where ε is −1.4 + 16i along c and 1.5 + 15i along b.", "The order of its spins splits polarisations that the structure makes alike, so its contrast between polarisations and any hyperbolic range may owe something to that order, and aren't given as values.", "The remaining notes are on the crystal's structure and ground state.", "Only some starts reach its moments, and DFT often gives such a metal moments that the real one lacks, so this one's may not be real."]}, "run_times": {"this_property": ["r²SCAN single point with independent-particle optics (12 atoms, 1,024 k-points, 178 bands, k·p interpolation between the k-points, spin-polarised): 3.7 min on 16 vCPUs (Intel Xeon)."]}}